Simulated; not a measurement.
{"formula": "BaO2", "space_group": "Pnma", "property": "dielectric response", "method": {"name": "r²SCAN perturbation theory, at 0 K", "program": "dft", "known_error": "In our tests against measurements, in r²SCAN, electronic permittivities of main-group and closed-shell compounds were typically 4% too high (65 crystals), and static ones under 20 were 4% off (85, mostly measured at room temperature)."}, "notes": ["The indices and the reflectance, at normal incidence, hold well below the gap and above the vibrations, and the polarisability is by Clausius and Mossotti's relation. A single permittivity is a mean over directions, and the single index and the reflectance follow from the mean electronic permittivity. The principal indices are listed lowest first, and the birefringence is their spread.", "Tensors have x along a and y in the plane of a and b, and a Born tensor is that of the atom at its site's listed position, with a row for each direction of the field. An element's sites are numbered in the structure's order.", "The listed frequencies are harmonic, at Γ and transverse, with each degenerate set given once. Stability away from Γ wasn't calculated.", "The remaining notes are on the crystal's structure and ground state.", "The gap in r²SCAN is typically 20 to 30% too narrow, by our tests."], "structure": {"cell": {"a": 8.6, "b": 5.367, "c": 4.332}, "sites": [["Ba", "4c", 0.1238, 0.25, 0.1607], ["O", "4c", 0.3124, 0.25, 0.6013], ["O", "4c", 0.4293, 0.25, 0.8481]], "relaxed_in": "r²SCAN", "starting_structure": "a guess, made by putting other elements into another crystal's structure, and relaxing or resizing it with learned potentials"}, "values": {"static_permittivity": 16.1, "electronic_permittivity": 3.5, "ionic_permittivity": 12.6, "refractive_index": 1.87, "principal_refractive_indices": [1.835, 1.881, 1.892], "birefringence": 0.058, "reflectance_below_the_gap": 0.092, "electronic_polarisability_Å3_per_formula_unit": 5.42, "static_permittivity_tensor": [[17.8, 0, 0], [0, 16.0, 0], [0, 0, 14.5]], "electronic_permittivity_tensor": [[3.54, 0, 0], [0, 3.37, 0], [0, 0, 3.58]], "born_charges_e": [{"site": "Ba", "mean": 2.87, "tensor": [[2.81, 0, 0.16], [0, 2.9, 0], [0.12, 0, 2.9]]}, {"site": "O1", "mean": -1.43, "tensor": [[-1.4, 0, -0.1], [0, -1.54, 0], [0, 0, -1.34]]}, {"site": "O2", "mean": -1.44, "tensor": [[-1.4, 0, -0.03], [0, -1.36, 0], [0, 0, -1.55]]}], "infrared_active_frequencies_cm-1": [81, 114, 138, 143, 160, 202, 215, 233, 268, 296, 929, 931], "permittivity_that_each_adds": [1.34, 1.18, 3.71, 2.64, 1.29, 0.34, 1.1, 0.43, 0.5, 0.09, 0.0, 0.0], "other_optical_frequencies_cm-1": [64, 83, 88, 90, 103, 119, 124, 135, 149, 170, 180, 188, 194, 198, 250, 265, 271, 272, 317, 929, 930], "highest_polar_longitudinal_frequency_cm-1": 931}, "measured": ["Measured on BaO2 (I4/mmm): highest zone-centre phonon 843 cm⁻¹ (powder, Raman).", "Measured on BaO2 (I4/mmm): refractive index 1.85 (at 589 nm, greatest principal value).", "Measured on BaO2 (I4/mmm): refractive index 1.775 (at 589 nm, middle principal value).", "Measured on BaO2 (C11, I4/mmm): static permittivity 10.7 (at 2 MHz).", "Measured on BaO2 (I4/mmm): static permittivity 10.7 (298 K, at 2 MHz)."], "ground_state": {"method": "r²SCAN", "program": "dft", "energy_above_hull_meV_per_atom": 23, "magnetic_order": "none"}, "notes_on_the_results": {"notes": ["Of the 12.6 that the ions add to the mean permittivity, 3.71 comes from the vibration at 138 cm⁻¹ (kinetic energy 87% O and 13% Ba), 2.64 from that at 143 cm⁻¹ (79% O and 21% Ba) and 1.34 from that at 81 cm⁻¹ (89% Ba and 11% O). The polar vibrations' mean frequency, weighted by what each adds and taken over inverse squares, is 133 cm⁻¹.", "The lowest optical vibration's kinetic energy is 98% Ba, and the highest one's 100% O.", "The structure's symmetry forbids piezoelectricity.", "The remaining notes are on the crystal's structure and ground state.", "The crystal lies 23 meV per atom above another structure of this formula, a measured one (COD 9013413) in space group I4/mmm."]}, "run_times": {"this_property": ["r²SCAN DFPT Γ-point phonons, permittivity and Born charges with their ground state (12 atoms, 48 k-points, further k-points of its own for the field's response): 21 s on 16 vCPUs (AMD EPYC)."]}}